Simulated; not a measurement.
{"formula": "C14H12Cl2N2", "space_group": "P2_1/c", "property": "orbital make-up of the electronic states", "method": {"name": "r²SCAN+rVV10, with Löwdin's projections of the states", "program": "our DFT code", "known_error": "In our tests on 61 crystals, our DFT code and VASP agreed within 0.05 eV on a centre and 1 point on a share nine times in ten, but another choice of orbitals often changes a share by 10 to 60% of itself, and typically moves a centre by 0.1 eV, or by 0.3 for an early metal's d and 0.7 for a metal's p."}, "notes": ["Our DFT code projects the states on free atoms' orbitals, made orthogonal by Löwdin's method, and our own script averages over energy, so counts and shares are approximate.", "A shell's centre is the mean energy of the middle 80% of its filled states, over all its element's atoms, and its marks are the means around their 10% and 90% points. Its count includes its share of the bonds, so a formally empty shell has one too.", "What a shell has below the lowest energy that is counted, as in the 2s bands of N, O and F, is left out, so its count can be short.", "Energies are from the valence-band top, and states are counted down to −12 eV. A shell may have gaps between its marks, so its centre is a mean and needn't be a level. Weight in a distant band can pull a mark far out, and the centre too.", "The shares of the highest filled and the lowest empty state are means over any states that are degenerate with them. Those within 0.3 eV can differ, since a flatter band nearby can outweigh that state.", "The rest of the states lies in shells that aren't named, such as most elements' outer s, or in no orbital, as between the atoms.", "The remaining notes are on the crystal's structure and ground state.", "In a crystal of molecules, the gap in r²SCAN+rVV10 was typically 35 to 45% narrower than by G₀W₀ in our tests."], "values": {"filled_shells": {"C 2p": {"electrons_per_atom": 2.8, "centre_eV": -4.8, "lower_mark_eV": -9.1, "upper_mark_eV": -1.1}, "H 1s": {"electrons_per_atom": 0.7, "centre_eV": -5.31, "lower_mark_eV": -9.8, "upper_mark_eV": -3.0}, "N 2p": {"electrons_per_atom": 3.1, "centre_eV": -4.14, "lower_mark_eV": -8.3, "upper_mark_eV": -0.1}, "Cl 3p": {"electrons_per_atom": 5.1, "centre_eV": -3.29, "lower_mark_eV": -6.6, "upper_mark_eV": -1.5}}, "shares_within_0.3_eV_of_the_valence_band_top_percent": {"N 2p": 42, "C 2p": 38, "Cl 3p": 7, "H 1s": 2, "the rest": 11}, "shares_within_0.3_eV_of_the_conduction_band_bottom_percent": {"N 2p": 49, "C 2p": 45, "H 1s": 2, "Cl 3p": 1, "the rest": 3}, "shares_of_the_highest_filled_state_percent": {"N 2p": 56, "C 2p": 22, "Cl 3p": 5, "H 1s": 1, "the rest": 16}, "shares_of_the_lowest_empty_state_percent": {"N 2p": 47, "C 2p": 45, "H 1s": 3, "Cl 3p": 2, "the rest": 3}}, "structure": {"cell": {"a": 7.661, "b": 5.641, "c": 15.488, "beta": 116.29}, "sites": [["C", "4e", 0.115, 0.0836, 0.1765], ["C", "4e", 0.1388, 0.1805, 0.099], ["C", "4e", 0.1874, 0.197, 0.2645], ["C", "4e", 0.2452, 0.1081, 0.615], ["C", "4e", 0.2865, 0.0869, 0.7788], ["C", "4e", 0.3154, -0.0079, 0.7029], ["C", "4e", 0.3664, 0.5366, 0.3739], ["H", "4e", 0.0392, 0.5838, 0.6651], ["H", "4e", 0.1676, 0.1183, 0.3236], ["H", "4e", 0.351, 0.7286, 0.3646], ["H", "4e", 0.2948, 0.0225, 0.9173], ["H", "4e", 0.394, 0.6732, 0.2124], ["H", "4e", 0.5221, 0.4998, 0.4148], ["N", "4e", 0.065, 0.0769, 0.0077], ["Cl", "4e", 0.2896, 0.5155, 0.0243]], "relaxed_in": "r²SCAN+rVV10", "starting_structure": "a measured one from the Crystallography Open Database"}, "ground_state": {"method": "r²SCAN+rVV10", "program": "our DFT code", "energy_above_hull_meV_per_atom": 314, "magnetic_order": "none"}, "notes_on_the_results": {"notes": ["The remaining notes are on the crystal's structure and ground state.", "Its volume ends 8% smaller than in the measured structure from which it began. The calculation leaves out thermal and zero-point expansion."]}, "run_times": {"this_property": ["Our DFT code, r²SCAN+rVV10 single point with density of states (60 atoms, 60 k-points, 320-point k-mesh for the density of states): 2.9 min on 16 vCPUs (Intel Xeon)."]}}